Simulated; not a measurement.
{"material": "amorphous C₉₂H₈ at 2.857 g/cm³", "family": "covalent amorphous films", "design": {"base": "C", "second": "H", "second_percent": 8, "third": null, "third_percent": 0, "fourth": null, "fourth_percent": 0, "packing": 86}, "nominal_atomic_percent": {"C": 92.0, "H": 8.0}, "method": "One cell of this glass, which learned potentials quenched from the melt and DFT then relaxed. One cell's values scatter about the glass's. Springs hindered gas molecules from forming while it was hot, and where there is Si they also hinder any O from bonding to C or H. The density is an input. So fast a quench leaves far more dangling bonds than a real film has, and the composition may really crystallise or unmix. VASP then calculated the cells in r²SCAN+rVV10 at one k-point, without spin. A cell counts as relaxed if no force is over 0.15 eV/Å. A learned potential proposes how the ions follow a strain or a field, and directions in which it slides are pinned. That can leave one cell's modulus a fifth too high. The moduli are Voigt's averages, an upper bound. Neighbours are counted within 0.4 Å of the sum of their covalent radii but not across four-membered rings, and their means are over the atoms other than hydrogen. The mean bond length averages each kind of bond's median, and leaves out bonds to hydrogen. The formation energy is from the elements' crystals and molecules, whose runs had their own cutoff and k-meshes, with no correction. The electrons' responses are plain r²SCAN's. The spectrum is of independent electrons on a finer mesh, with the empty bands raised by HSE06's shift. The index is at 633 nm, from ε∞ in a finite field, with that spectrum's dispersion. A defect's absorption can pull a cell's index below √ε∞.", "check_against_measurements": {"summary": "Against measurements on deposited films, at their measured densities, this method's mean error, and its root-mean-square error in a change, were: Young's modulus 15% high and 31% (9 cases, and 4 with no value); index 31% high and 76% (10 cases, and 7 with no value); dielectric constant κ 4% low and 23% (13 cases, and 1 with no value). Over amorphous materials of all sorts, they were 1% high and 2% for 50 bond lengths, and 1% high and 13% for 53 coordination numbers. The index did no better than predicting no change. No formation energy or thermal conductivity was compared.", "properties": {"Young's modulus": {"bar": "missed, with an error in a change of 31%, against a bar of 22% and 143% for predicting no change", "least_change_taken_as_resolved": "37%"}, "dielectric constant κ": {"bar": "missed, with an error in a change of 23%, against a bar of 15% and 40% for predicting no change", "least_change_taken_as_resolved": "27%"}, "mean bond length": {"bar": "missed, with an error in a change of 2.7% among films, against a bar of 2% and 22% for predicting no change", "least_change_taken_as_resolved": "4%"}, "mean coordination number": {"bar": "missed, with an error in a change of 13% (15% among films), against a bar of 10% and 69% for predicting no change", "least_change_taken_as_resolved": "17%"}}, "failed": {"refractive index": "an error in a change of 76%, against a bar of 3.5% and 18% for predicting no change"}}, "atoms_in_the_cell": {"C": 96, "H": 8}, "density_g_per_cm3": 2.857, "youngs_modulus_gpa": 542.216, "mean_coordination": 3.542, "mean_bond_length_angstrom": 1.507, "formation_energy_ev_per_atom": 0.567, "pressure_gpa": 9.048, "bulk_modulus_gpa": 307.012, "shear_modulus_gpa": 224.865, "failures": [], "structure_from_the_learned_potential": {"cubic_cell_side_angstrom": 8.771, "positions_angstrom": {"C": [[7.877, 1.571, 1.26], [1.419, 6.711, 0.03], [7.033, 4.153, 5.8], [7.919, 2.994, 0.759], [6.331, 7.359, 4.712], [5.625, 7.623, 3.588], [6.189, 4.277, 8.147], [7.667, 6.354, 2.319], [8.198, 5.072, 6.326], [4.213, 5.616, 5.045], [7.981, 1.018, 7.585], [2.27, 7.099, 3.869], [7.688, 5.364, 1.209], [2.28, 8.639, 2.008], [5.194, 2.063, 7.978], [1.518, 2.04, 7.742], [7.559, 3.534, 2.964], [2.806, 8.702, 0.691], [2.795, 6.105, 4.821], [4.124, 2.37, 6.942], [8.142, 0.117, 6.569], [5.68, 7.533, 1.18], [5.807, 7.6, 7.503], [2.712, 1.717, 4.795], [4.045, 4.177, 5.072], [4.75, 1.191, 3.474], [5.637, 0.239, 1.13], [1.903, 3.446, 7.357], [3.067, 4.892, 1.039], [8.65, 7.501, 6.822], [8.358, 8.647, 2.901], [4.177, 3.503, 3.903], [4.575, 8.432, 7.726], [2.171, 2.343, 1.955], [1.888, 5.38, 0.161], [5.105, 5.831, 6.287], [8.571, 4.641, 7.793], [0.772, 4.976, 5.59], [8.139, 5.758, 3.63], [2.096, 0.54, 4.022], [0.006, 1.264, 2.535], [3.536, 1.122, 0.509], [6.211, 3.209, 3.07], [5.925, 1.784, 2.933], [5.735, 4.455, 6.68], [1.29, 7.522, 6.104], [3.714, 3.595, 0.299], [7.936, 1.878, 4.863], [4.411, 3.682, 6.397], [4.848, 0.825, 8.694], [4.169, 5.749, 1.473], [7.742, 6.841, 4.619], [6.666, 5.581, 0.007], [2.037, 1.07, 7.023], [4.415, 6.902, 0.82], [8.127, 0.592, 0.169], [6.066, 6.895, 8.655], [7.718, 2.348, 7.198], [0.021, 7.025, 8.35], [1.971, 5.637, 3.489], [2.201, 8.362, 6.997], [8.26, 7.71, 1.93], [2.315, 4.71, 2.358], [5.174, 5.43, 2.386], [0.647, 4.997, 4.065], [0.928, 3.419, 3.752], [6.173, 6.943, 6.209], [6.105, 6.74, 2.423], [1.268, 8.062, 4.616], [7.874, 3.997, 1.64], [3.257, 1.346, 6.227], [7.734, 6.512, 6.121], [3.675, 8.658, 6.493], [6.496, 1.143, 1.859], [3.37, 3.521, 7.57], [1.203, 4.436, 8.185], [1.739, 2.899, 4.903], [3.678, 7.661, 8.713], [8.447, 2.473, 3.553], [2.299, 7.746, 8.371], [1.481, 3.684, 5.942], [7.626, 3.447, 8.16], [7.533, 2.742, 5.892], [5.238, 3.326, 0.112], [4.492, 8.56, 3.35], [1.587, 1.071, 2.525], [8.103, 5.736, 8.613], [3.023, 8.271, 3.247], [3.878, 2.121, 3.956], [3.147, 2.351, 0.97], [1.821, 6.082, 5.955], [5.181, 4.119, 3.007], [8.365, 8.083, 0.544], [8.135, 0.532, 5.237], [1.731, 3.505, 2.55], [8.543, 8.214, 4.287]], "H": [[6.815, 4.436, 4.789], [5.671, 3.079, 1.059], [2.337, 5.798, 6.858], [4.748, 5.889, 4.157], [4.427, 6.033, 7.116], [0.932, 1.931, 8.62], [6.098, 1.917, 7.437], [4.039, 8.102, 5.633]]}}, "structure_relaxed_by_dft": {"cubic_cell_side_angstrom": 8.771, "positions_angstrom": {"C": [[7.868, 1.6, 1.26], [1.423, 6.761, 0.131], [7.042, 4.163, 5.81], [7.947, 3.013, 0.769], [6.326, 7.376, 4.729], [5.613, 7.63, 3.606], [6.194, 4.285, 8.147], [7.629, 6.357, 2.321], [8.211, 5.079, 6.334], [4.224, 5.622, 5.057], [8.009, 1.035, 7.597], [2.248, 7.09, 3.856], [7.659, 5.38, 1.198], [2.194, 8.549, 1.946], [5.207, 2.055, 7.927], [1.507, 2.033, 7.752], [7.554, 3.621, 2.995], [2.808, 8.708, 0.658], [2.8, 6.093, 4.808], [4.112, 2.372, 6.927], [8.138, 0.118, 6.586], [5.662, 7.532, 1.171], [5.87, 7.63, 7.493], [2.685, 1.705, 4.792], [4.044, 4.188, 5.077], [4.726, 1.19, 3.479], [5.646, 0.262, 1.084], [1.901, 3.429, 7.377], [3.078, 4.872, 1.043], [8.668, 7.503, 6.838], [8.311, 8.653, 2.919], [4.145, 3.505, 3.909], [4.604, 8.412, 7.685], [2.178, 2.296, 1.955], [1.895, 5.386, 0.18], [5.118, 5.844, 6.295], [8.575, 4.665, 7.788], [0.784, 4.975, 5.596], [8.119, 5.703, 3.627], [2.069, 0.537, 3.995], [8.734, 1.287, 2.542], [3.624, 1.063, 0.559], [6.195, 3.228, 3.069], [5.905, 1.8, 2.922], [5.735, 4.463, 6.684], [1.298, 7.522, 6.107], [3.727, 3.566, 0.322], [7.929, 1.886, 4.866], [4.407, 3.692, 6.406], [4.876, 0.81, 8.624], [4.147, 5.758, 1.487], [7.732, 6.826, 4.622], [6.667, 5.602, 0.009], [2.025, 1.069, 7.02], [4.355, 6.937, 0.878], [8.151, 0.617, 0.183], [6.157, 6.962, 8.654], [7.749, 2.366, 7.208], [0.029, 7.046, 8.381], [1.972, 5.634, 3.5], [2.218, 8.354, 6.98], [8.211, 7.722, 1.951], [2.305, 4.693, 2.349], [5.15, 5.452, 2.413], [0.665, 4.981, 4.061], [0.934, 3.415, 3.761], [6.199, 6.945, 6.21], [6.085, 6.724, 2.426], [1.258, 8.047, 4.603], [7.876, 4.02, 1.647], [3.239, 1.346, 6.212], [7.743, 6.513, 6.125], [3.683, 8.655, 6.464], [6.454, 1.195, 1.817], [3.371, 3.495, 7.587], [1.22, 4.461, 8.183], [1.728, 2.891, 4.918], [3.716, 7.584, 8.631], [8.433, 2.494, 3.563], [2.34, 7.765, 8.363], [1.497, 3.688, 5.953], [7.643, 3.467, 8.167], [7.54, 2.753, 5.897], [5.258, 3.308, 0.1], [4.466, 8.543, 3.381], [1.531, 1.035, 2.524], [8.111, 5.753, 8.611], [3.006, 8.25, 3.223], [3.864, 2.119, 3.973], [3.188, 2.309, 1.017], [1.827, 6.082, 5.957], [5.151, 4.117, 3.003], [8.331, 8.1, 0.557], [8.131, 0.533, 5.246], [1.738, 3.487, 2.55], [8.537, 8.199, 4.297]], "H": [[6.825, 4.457, 4.802], [5.705, 3.036, 1.034], [2.364, 5.804, 6.852], [4.762, 5.898, 4.17], [4.435, 6.07, 7.123], [0.968, 1.919, 8.666], [6.095, 1.916, 7.362], [4.034, 8.099, 5.598]]}}, "run_times": ["melt and quenches on learned NEPs in LAMMPS, and an anneal on PET-MAD-S 1.6, 6 runs (103 to 110 atoms): 6,040 to 6,527 s each on 4 vCPUs (AMD EPYC).", "r²SCAN+rVV10 relaxation in VASP, 5 runs (103 to 110 atoms): 605 to 707 s each on 16 vCPUs (AMD EPYC, Intel Xeon).", "r²SCAN response to a field in VASP, with no result: 50 s on 16 vCPUs (AMD EPYC).", "r²SCAN+rVV10 elastic constants in VASP, 5 runs (103 to 110 atoms): 485 to 989 s each on 16 vCPUs (AMD EPYC, Intel Xeon).", "HSE06 levels in VASP, 3 runs (103 to 110 atoms): 46 to 94 s each on 16 vCPUs (Intel Xeon).", "r²SCAN optical spectrum in VASP, 3 runs (103 to 110 atoms): 164 to 353 s each on 16 vCPUs (AMD EPYC, Intel Xeon).", "r²SCAN response to a field in VASP, 2 runs (103 to 110 atoms): 1,271 to 1,622 s each on 16 vCPUs (AMD EPYC).", "r²SCAN+rVV10 force constants in VASP (103 atoms): 457 s on 16 vCPUs (Intel Xeon).", "r²SCAN+rVV10 force constants in VASP, with no result: 314 s on 16 vCPUs (AMD EPYC)."]}